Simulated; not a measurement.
{"series": "Knocking F, kicked with any ligands of its own, off bare Al(110), along the normal, after a modification (added F)", "what_changes": "the coverage, and with it the site", "about": "These values are gathered from the members' own records, and the series may have further members that aren't given here. A pair of members is compared in the methods that have both. The methods disagree on it if two put it in opposite orders, each by more than any stated margin, and it's otherwise too close to tell if one is within that margin. Signs are counted likewise. A percentage is null where the mean size is within the margin. Agreement between methods doesn't show that they're right.", "quantities": [{"quantity": "the least kick that takes it off, in eV", "methods_and_checks": ["Molecular dynamics in r²SCAN in VASP, on few k-points, with each threshold found to within 3%. Where surfaces are compared, each has one site, chosen for its few bonds to the host, and beside a foreign atom if any is. It needn't be the easiest site. A group's atoms all get the same velocity, and the threshold for a recoil of just one of them could be quite different. A sample was searched again in other functionals. Three thresholds in r²SCAN were checked against electron-beam damage. A threshold's largest part is the energy to free an atom, which was checked by 24 elements' cohesive energies, without zero-point or spin–orbit terms. In r²SCAN those are a mean of 0.36 eV (6%) off, and the differences between elements 0.51 eV (25%), of which 94% have the right sign. The three thresholds meet the marks that were set beforehand, but those differences miss theirs, of 20%, so a comparison between elemental solids is rough."], "members": [{"member": "1 in the cell, or 1.1 per nm²: F from atom 64, with 1 bond to Al", "note": "Its own record lists doubts.", "r²SCAN": 6.57}, {"member": "2 in the cell, or 2.2 per nm²: F from atom 64, with 1 bond to Al", "r²SCAN": 6.65}, {"member": "4 in the cell, or 4.4 per nm²: F from atom 67, with 1 bond to Al", "r²SCAN": 8.34}, {"member": "6 in the cell, or 6.7 per nm²: F from atom 67, with 1 bond to Al", "r²SCAN": 8.1}, {"member": "8 in the cell, or 8.9 per nm²: F from atom 65, with 1 bond to Al", "r²SCAN": 8.36}, {"member": "12 in the cell, or 13.3 per nm²: F from atom 75, with 1 bond to Al", "note": "After a weaker kick it comes back while moving fast sideways, and might then bounce off.", "r²SCAN": 8.98}, {"member": "16 in the cell, or 17.8 per nm²: F from atom 78, with 2 bonds to Al", "note": "Its own record lists doubts.", "r²SCAN": 9.8}, {"member": "24 in the cell, or 26.7 per nm²: F from atom 71, with 2 bonds to Al", "note": "Its own record lists doubts.", "r²SCAN": 9.02}]}, {"quantity": "the frozen removal energy, in eV", "methods_and_checks": ["In VASP, on few k-points. The energy to take the kicked atoms far away with every atom frozen, theirs and the slab's, as single points on the r²SCAN structure. The slab and the free atoms are each neutral, and each the lowest that a few starting spins led to. The other methods start from r²SCAN's electronic states, and only rVV10 has long-range dispersion. Nothing relaxes, so it's more than a desorption energy. It can't be measured."], "members": [{"member": "1 in the cell, or 1.1 per nm²: F from atom 64, with 1 bond to Al", "note": "Its own record lists doubts.", "r²SCAN": 5.51, "r²SCAN+rVV10": 5.54, "PBEsol": 5.74, "RPBE": 5.24}, {"member": "2 in the cell, or 2.2 per nm²: F from atom 64, with 1 bond to Al", "r²SCAN": 5.48, "r²SCAN+rVV10": 5.51, "PBEsol": 5.71, "RPBE": 5.21}, {"member": "4 in the cell, or 4.4 per nm²: F from atom 67, with 1 bond to Al", "r²SCAN": 7.05, "r²SCAN+rVV10": 7.06, "PBEsol": 7.28, "RPBE": 6.77}, {"member": "6 in the cell, or 6.7 per nm²: F from atom 67, with 1 bond to Al", "r²SCAN": 7.23, "r²SCAN+rVV10": 7.25, "PBEsol": 7.41, "RPBE": 6.9}, {"member": "8 in the cell, or 8.9 per nm²: F from atom 65, with 1 bond to Al", "r²SCAN": 7.12, "r²SCAN+rVV10": 7.14, "PBEsol": 7.32, "RPBE": 6.82}, {"member": "12 in the cell, or 13.3 per nm²: F from atom 75, with 1 bond to Al", "r²SCAN": 7.03, "r²SCAN+rVV10": 7.05, "PBEsol": 7.26, "RPBE": 6.75}, {"member": "16 in the cell, or 17.8 per nm²: F from atom 78, with 2 bonds to Al", "note": "Its own record lists doubts.", "r²SCAN": 7.97, "r²SCAN+rVV10": 8.02, "PBEsol": 8.08, "RPBE": 7.38}, {"member": "24 in the cell, or 26.7 per nm²: F from atom 71, with 2 bonds to Al", "note": "Its own record lists doubts.", "r²SCAN": 7.87, "r²SCAN+rVV10": 7.96, "PBEsol": 8.02, "RPBE": 7.26}], "agreement": {"margin": 0.1, "all methods": {"on_each_member's_sign": {"agree": 8, "disagree": 0}, "on_each_pair's_order": {"agree": 22, "disagree": 0, "too_close_to_tell": 6}}, "r²SCAN+rVV10 against r²SCAN": {"on_each_member's_sign": {"agree": 8, "disagree": 0}, "on_each_pair's_order": {"agree": 23, "disagree": 0, "too_close_to_tell": 5}, "mean_difference": 0.0337, "mean_absolute_difference_as_percent_of_the_mean_size": 0.5, "mean_absolute_difference_in_changes_between_members_as_percent_of_their_mean_size": 2.5}, "PBEsol against r²SCAN": {"on_each_member's_sign": {"agree": 8, "disagree": 0}, "on_each_pair's_order": {"agree": 22, "disagree": 0, "too_close_to_tell": 6}, "mean_difference": 0.195, "mean_absolute_difference_as_percent_of_the_mean_size": 2.8, "mean_absolute_difference_in_changes_between_members_as_percent_of_their_mean_size": 4.7}, "RPBE against r²SCAN": {"on_each_member's_sign": {"agree": 8, "disagree": 0}, "on_each_pair's_order": {"agree": 22, "disagree": 0, "too_close_to_tell": 6}, "mean_difference": -0.366, "mean_absolute_difference_as_percent_of_the_mean_size": 5.3, "mean_absolute_difference_in_changes_between_members_as_percent_of_their_mean_size": 13.9}}}]}